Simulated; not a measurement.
{"formula": "CrV2O6", "space_group": "C2/m", "property": "relaxed structure and formation energy", "method": {"name": "r²SCAN+U (U = 1 eV on Cr and 1 eV on V)", "program": "dft", "known_error": "On oxides and halides with a U in our tests, it missed measured formation enthalpies by 0.03 eV per atom and volumes by 1% on average. Its competing phases and elements may have used any of our builds. Put on one zero, their energies agreed within 0.13 meV per atom in nine of ten, but about one magnetic run in fifty ended in another state."}, "notes": ["A learned potential took the relaxation's first steps, and DFT finished it. No distortion of lower symmetry was looked for, except any that an order of spins or orbitals brings, so the crystal may be unstable against one.", "The hull is built from a list of measured and predicted phases of these elements, in the same method. Most of those were relaxed by a learned potential and then loosely by DFT, which in a few left the potential's cell as it was.", "The energies of the metals with a U, and of O₂, F₂ and Cl₂, each have a shift that is fitted to measured formation enthalpies.", "The states at the Fermi level are averaged over about 0.1 eV.", "A label such as O1 counts that element's sites, in the structure's order.", "The formation energy is relative to Cr's fitted energy, V's fitted energy and O₂'s fitted energy.", "r²SCAN+U can choose the wrong magnetic order, or give one to a crystal that really has none."], "caution": "Some of these results are doubtful; see the notes after them.", "values": {"formation_energy_eV_per_atom": -2.304, "energy_above_hull_meV_per_atom": 96, "band_gap_eV": 0.0, "states_at_fermi_level_per_eV_per_atom": 0.22, "unenhanced_sommerfeld_coefficient_mJ_per_K2_per_mol_of_atoms": 0.52, "density_g_per_cm3": 4.37, "volume_Å3_per_atom": 10.55, "magnetic_order": "ferromagnetic", "kind_of_order_is_decided_in_this_method": false, "net_moment_μB_per_formula_unit": 4.0, "dimensions_of_bonding": 3, "is_polar": false, "nearest_neighbours_Å": {"V–O": 1.72, "Cr–O": 1.96}, "neighbours": {"Cr": "6 O (2 at 1.96 and 4 at 2.12 Å) [CrO₆ octahedron, angles 70 to 110°]", "V": "6 O (4 at 1.72 to 1.81 and 2 at 2.12 to 2.27 Å) [VO₆ octahedron, uneven bonds, angles 74 to 107°]", "O1": "2 V at 1.72 and 2.27 Å and 1 Cr at 1.96 Å", "O2": "3 V (2 at 1.81 and 1 at 2.12 Å, the nearest two 147° apart)", "O3": "1 V at 1.76 Å and 2 Cr at 2.12 Å"}, "shortest_distances_of_other_pairs_Å": {"V–V": 3.07, "Cr–V": 3.38, "Cr–Cr": 3.47}, "lowest_mixture_of_other_formulas": [{"formula": "CrVO4", "space_group": "Cmcm", "share_of_atoms": 0.667, "formation_energy_eV_per_atom": -2.367, "structure_is_from": "the Materials Project"}, {"formula": "VO2", "space_group": "P2_1/c", "share_of_atoms": 0.333, "formation_energy_eV_per_atom": -2.465, "structure_is_from": "our own calculations"}], "energy_above_that_mixture_meV_per_atom": 96}, "structure": {"cell": {"a": 9.352, "b": 3.469, "c": 6.488, "beta": 115.53}, "sites": [["Cr", "2a", 0, 0, 0], ["V", "4i", 0.1806, 0, 0.6386], ["O", "4i", 0.0258, 0, 0.7152], ["O", "4i", 0.2993, 0, 0.4241], ["O", "4i", 0.3565, 0, 0.8949]], "relaxed_in": "r²SCAN+U (U = 1 eV on Cr and 1 eV on V)", "before_relaxation": {"source": "a calculated one from the Alexandria database", "space_group": "C2/m", "cell": {"a": 9.419, "b": 3.592, "c": 6.664, "beta": 113.78}, "sites": [["Cr", "2a", 0, 0, 0], ["V", "4i", 0.1871, 0, 0.6434], ["O", "4i", 0.0292, 0, 0.7153], ["O", "4i", 0.3039, 0, 0.4312], ["O", "4i", 0.3488, 0, 0.8882]]}}, "notes_on_the_results": {"notes": ["Through its 6 O, Cr shares edges with 2 Cr, and corners with 8 V. Through its 6 O, V shares edges with 3 V, and corners with 4 Cr and 2 V (V–O–V 147°).", "Another structure of this formula, one built by analogy with a form of CrTa₂O₆, in space group Pc, lies 65 meV per atom below the crystal. That structure has a formation energy of −2.369 eV per atom and 9.9 Å³ per atom, and is listed with 18 atoms in its primitive cell. On its own mesh of k-points, that structure's gap is 0.7 eV in r²SCAN+U (a full calculation may find another magnetic order, and a gap that differs by about 1 eV).", "The magnetic order is undecided, since the lowest states are too close to rank with confidence.", "Occupations of the d shells' natural orbitals, out of 1 for each spin, with U = 1 eV on Cr and 1 eV on V: Cr, majority 0.98, 0.97, 0.96, 0.38, 0.31 and minority 0.22, 0.18, 0.08, 0.07, 0.05; V, majority 0.61, 0.36, 0.34, 0.31, 0.30 and minority 0.32 × 2, 0.24, 0.22, 0.17.", "The electrons with a U may settle in several states, and this is the lowest that a search found in this cell.", "Its electrons could fill whole bands, but these overlap the next by at least 0.88 eV.", "The crystal comes out as a metal with its U, which suits insulators: a U favours moments, and an order of charges or orbitals that would open a gap can be missed."]}, "run_times": {"relaxation_and_ground_state": ["The learned potential PET-OMat, first guess at the structure, which DFT may not use (9 atoms): 12 s on 4 vCPUs (AMD EPYC).", "r²SCAN+U single point, 21 runs (9 atoms): from 8 s (60 k-points, spin-polarised, light settings) to 33 s (200 k-points, spin-polarised, light settings) on 4 vCPUs (Intel Xeon), summing to 6.3 min.", "r²SCAN+U single point, 18 runs (spin-polarised): from 4 s (18 atoms, 108 k-points, light settings) to 96 s (36 atoms, 240 k-points) on 16 vCPUs, summing to 9.3 min.", "r²SCAN+U search for the lowest filling of the orbitals, 2 runs (9 atoms, 30 k-points, spin-polarised, light settings): 13 s each on 4 vCPUs (Intel Xeon).", "r²SCAN+U relaxation, 7 runs (spin-polarised): from 22 s (9 atoms, 450 k-points, 7 steps) to 2.0 min (18 atoms, 240 k-points, 10 steps) on 16 vCPUs (Intel Xeon), summing to 7.0 min.", "r²SCAN+U single point with band energies, 3 runs (9 atoms, 960 k-points, spin-polarised): from 23 s (bands at 52 k-points) to 32 s (bands at 577 k-points) on 16 vCPUs (Intel Xeon), summing to 78 s.", "Together these used 5.2 vCPU-hours."]}}